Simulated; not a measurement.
{"formula": "MnCoP6", "space_group": "C2/m", "property": "band gap", "method": {"name": "HSE06, without phonons or spin–orbit coupling", "program": "dft", "known_error": "In our tests HSE06 closed several narrow gaps, of up to 0.3 eV, and an optical one of 0.75 eV. A zero can also be false where the real crystal has a lower symmetry."}, "notes": ["The run keeps the crystal's symmetry, so it could miss a gap that needs orbitals or charges to order.", "The remaining notes are on the crystal's structure and ground state.", "r²SCAN puts the magnetic metals Cr, Fe and Co too low in energy beside many of their compounds, so one that has been made can seem unstable, most of all where that element is among its competing phases.", "r²SCAN can give a metal moments that are too large, or that the real one lacks, and can choose the wrong order."], "values": {"band_gap_eV": 0.0}, "structure": {"cell": {"a": 10.991, "b": 7.777, "c": 7.865, "beta": 134.49}, "sites": [["Mn", "4e", 0.25, 0.25, 0], ["Co", "4f", 0.25, 0.25, 0.5], ["P", "4i", 0.1429, 0, 0.7824], ["P", "4i", 0.1529, 0, 0.5081], ["P", "8j", 0.0067, 0.357, 0.3592], ["P", "8j", 0.1427, 0.1499, 0.1493]], "relaxed_in": "r²SCAN", "starting_structure": "a calculated one from the Alexandria database"}, "ground_state": {"method": "r²SCAN", "program": "dft", "energy_above_hull_meV_per_atom": 63, "band_gap_eV": 0.0, "magnetic_order": "ferromagnetic"}, "notes_on_the_results": {"notes": ["Neither spin has a gap at the Fermi level in HSE06."]}, "run_times": {"this_property": ["HSE06 single point with band energies (16 atoms, 4×4×4 k-mesh, bands at 5 k-points, spin-polarised): 1.8 min on 16 vCPUs (AMD EPYC).", "HSE06 single point (16 atoms, 4×4×4 k-mesh, spin-polarised): 91 s on 16 vCPUs (Intel Xeon).", "Together these used 53 vCPU-minutes."]}}